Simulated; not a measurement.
{"material": "β-AlGaO₃/β-Al₀.₂₅In₀.₅Ga₁.₂₅O₃ on β-Ga₂O₃(010)", "family": "junctions of β-Ga₂O₃'s alloys", "design": {"substrate": "beta-Ga2O3", "face": "010", "first": "beta-AlGaO3", "second": "beta-Al0.25In0.5Ga1.25O3"}, "junction": "β-AlGaO₃/β-Al₀.₂₅In₀.₅Ga₁.₂₅O₃ on β-Ga₂O₃(010)", "structure": "β-gallia", "substrate": "β-Ga₂O₃", "face": "(010)", "method": {"program": "dft", "version": "0.2.0 for most permittivities and relaxations of superlattices", "settings": "PAW at 520 eV. Each layer is relaxed in r²SCAN as a strained bulk crystal. Its band edges are those of a dielectric-dependent hybrid, which is PBE0 with its share of exact exchange set once to the inverse of the layer's electronic permittivity in r²SCAN. r²SCAN adds the shifts from a finer k-mesh and from spin–orbit coupling. The potentials at the atoms of an r²SCAN superlattice line up the two layers, whose middles are held while the interfaces relax, and the barriers are the mean of its two interfaces'."}, "check_against_measurements": {"summary": "The barrier for electrons was compared with 10 measured junctions of β-(Al,Ga)₂O₃ on β-Ga₂O₃ (Bhuiyan et al., 2020, 2021 and 2023; Wakabayashi et al., 2018), each a valence offset from photoemission plus measured gaps, with up to 52% Al, which was rounded to eighths. Its mean error was 0.07 eV in a value and 0.12 eV in a change between two junctions, but nine of the ten come from one laboratory and are uncertain by 0.15 to 0.2 eV, and four are on (100), which isn't offered here since its calculated value depends by up to 0.2 eV on where the alloy's cell is cut. The barrier for holes, on which the type of alignment rests, failed its check, and the face's effect, alloys with In or more Al, other substrates and the gaps are unchecked.", "properties": {"barrier for electrons": {"bar": "met", "least_change_taken_as_resolved": "0.2 eV"}}, "failed": {"barrier for holes": "an error in a change of 0.133 eV, against a bar of 0.06 and 0.125 for predicting no change"}}, "warnings": "An alloy is one small ordered cell, the interfaces are undoped, and the atoms don't vibrate. Whether a layer could be grown, or would relax its strain, separate or take another structure, is untested.", "definitions": "The barrier for electrons is the second layer's conduction edge less the first's, and that for holes is the first's valence edge less the second's. Of the four methods, the last is the result, and the only one that the check against measurements speaks of. The substrate only sets the lattice in the plane. Strain is positive under tension, against a lattice that in an alloy is interpolated linearly between calculated ones.", "barriers_from_the_first_layer_into_the_second_eV": {"r²SCAN": {"electrons": -1.279, "holes": 0.129}, "HSE06": {"electrons": -1.278, "holes": 0.072}, "dielectric-dependent hybrid": {"electrons": -1.398, "holes": -0.137}, "that hybrid with spin–orbit coupling": {"electrons": -1.398, "holes": -0.136}}, "calculated_alignment": "straddling (type I)", "layers": [{"material": "β-AlGaO₃", "is_an_ordered_model_of_an_alloy": true, "strains_along_the_cell_vectors_in_the_plane_percent": [1.66, 1.85], "principal_strains_in_the_plane_percent": [1.64, 1.93], "strain_along_the_growth_percent": -1.58, "mean_bonds_A": {"Al–O": 1.942, "Ga–O in tetrahedra": 1.854}, "electronic_permittivity_r2scan": 3.37, "share_of_exact_exchange": 0.297, "orbitals_of_the_edges_r2scan": {"valence": {"O 2p": 0.981, "Ga 4p": 0.008}, "conduction": {"O 2s": 0.3, "O 2p": 0.061, "Al 3s": 0.198, "Ga 4s": 0.422, "Ga 4p": 0.018}}, "gap_eV": {"r²SCAN": 3.737, "HSE06": 4.881, "dielectric-dependent hybrid": 6.115, "that hybrid with spin–orbit coupling": 6.116}, "structure_before_relaxing_A": {"symbols": ["O", "O", "O", "O", "O", "O", "O", "O", "O", "O", "O", "O", "Al", "Al", "Al", "Al", "Ga", "Ga", "Ga", "Ga"], "cell": [[5.809, 0.0, 0.0], [-2.925066, 11.899769, 0.0], [0.0, 0.0, 2.942612]], "positions": [[0.156354, 1.963462, 0.0], [2.764431, 2.05866, 0.0], [0.04208, 5.902285, 0.0], [2.841854, 5.997484, 0.0], [0.119503, 9.841109, 0.0], [2.72758, 9.936307, 0.0], [4.304387, 0.047599, 1.471306], [1.582036, 3.891225, 1.471306], [4.190113, 3.986423, 1.471306], [-1.306179, 7.913346, 1.471306], [1.301898, 8.008545, 1.471306], [-1.420453, 11.85217, 1.471306], [2.990452, 4.045922, 0.0], [-0.106518, 7.853848, 0.0], [1.356015, 1.903963, 1.471306], [1.527919, 9.995806, 1.471306], [4.354899, 1.070979, 0.0], [-1.470965, 10.82879, 0.0], [-0.008432, 4.878905, 1.471306], [2.892366, 7.020864, 1.471306]]}, "structure_after_relaxing_A": {"symbols": ["O", "O", "O", "O", "O", "O", "O", "O", "O", "O", "O", "O", "Al", "Al", "Al", "Al", "Ga", "Ga", "Ga", "Ga"], "cell": [[5.809, 0.0, 0.0], [-2.925066, 11.899769, 0.0], [0.0, 0.0, 2.927117]], "positions": [[0.203395, 1.934882, 0.0], [2.757639, 2.091436, -0.0], [0.047462, 5.9645, 0.0], [2.836473, 5.935269, 0.0], [0.126295, 9.808333, 0.0], [2.680539, 9.964887, 0.0], [4.299005, -0.014615, 1.463558], [1.588828, 3.858448, 1.463558], [4.143072, 4.015002, 1.463558], [-1.259138, 7.884767, 1.463558], [1.295106, 8.041321, 1.463558], [-1.415071, 11.914385, 1.463558], [2.954693, 4.054115, 0.0], [-0.070759, 7.845654, -0.0], [1.391774, 1.89577, 1.463558], [1.49216, 10.003999, 1.463558], [4.36664, 1.090225, 0.0], [-1.482705, 10.809544, 0.0], [-0.020172, 4.85966, 1.463558], [2.904107, 7.040109, 1.463558]]}}, {"material": "β-Al₀.₂₅In₀.₅Ga₁.₂₅O₃", "is_an_ordered_model_of_an_alloy": true, "strains_along_the_cell_vectors_in_the_plane_percent": [-1.38, -2.45], "principal_strains_in_the_plane_percent": [-3.1, -1.11], "strain_along_the_growth_percent": 1.56, "mean_bonds_A": {"In–O": 2.13, "Al–O": 1.965, "Ga–O": 2.013, "Ga–O in tetrahedra": 1.839}, "electronic_permittivity_r2scan": 3.72, "share_of_exact_exchange": 0.269, "orbitals_of_the_edges_r2scan": {"valence": {"O 2p": 0.985, "Ga 3d": 0.011}, "conduction": {"O 2s": 0.292, "O 2p": 0.061, "In 5s": 0.196, "In 5p": 0.008, "Al 3s": 0.04, "Ga 4s": 0.389, "Ga 4p": 0.012}}, "gap_eV": {"r²SCAN": 2.587, "HSE06": 3.676, "dielectric-dependent hybrid": 4.58, "that hybrid with spin–orbit coupling": 4.582}, "structure_before_relaxing_A": {"symbols": ["O", "O", "O", "O", "O", "O", "O", "O", "O", "O", "O", "O", "In", "In", "Al", "Ga", "Ga", "Ga", "Ga", "Ga"], "cell": [[5.809, 0.0, 0.0], [-2.925066, 11.899769, 0.0], [0.0, 0.0, 3.157062]], "positions": [[0.156354, 1.963462, 0.0], [2.764431, 2.05866, 0.0], [0.04208, 5.902285, 0.0], [2.841854, 5.997484, 0.0], [0.119503, 9.841109, 0.0], [2.72758, 9.936307, 0.0], [4.304387, 0.047599, 1.578531], [1.582036, 3.891225, 1.578531], [4.190113, 3.986423, 1.578531], [-1.306179, 7.913346, 1.578531], [1.301898, 8.008545, 1.578531], [-1.420453, 11.85217, 1.578531], [2.990452, 4.045922, 0.0], [-0.106518, 7.853848, 0.0], [1.356015, 1.903963, 1.578531], [1.527919, 9.995806, 1.578531], [4.354899, 1.070979, 0.0], [-1.470965, 10.82879, 0.0], [-0.008432, 4.878905, 1.578531], [2.892366, 7.020864, 1.578531]]}, "structure_after_relaxing_A": {"symbols": ["O", "O", "O", "O", "O", "O", "O", "O", "O", "O", "O", "O", "In", "In", "Al", "Ga", "Ga", "Ga", "Ga", "Ga"], "cell": [[5.809, 0.0, 0.0], [-2.925066, 11.899769, 0.0], [0.0, 0.0, 3.165765]], "positions": [[0.203464, 1.845783, -0.0], [2.67586, 1.873616, 0.0], [0.049843, 5.74516, -0.0], [2.825002, 6.118782, 0.0], [0.179458, 10.02687, -0.0], [2.751245, 10.048528, -0.0], [4.339961, 0.11527, 1.582882], [1.483257, 3.700347, 1.582882], [4.283417, 3.840409, 1.582882], [-1.41233, 8.013077, 1.582882], [1.376556, 8.134524, 1.582882], [-1.459439, 11.873457, 1.582882], [2.944301, 4.003379, 0.0], [-0.081469, 7.884607, -0.0], [1.30467, 1.785459, 1.582882], [1.595114, 10.135021, 1.582882], [4.351385, 1.062431, 0.0], [-1.442604, 10.926703, -0.0], [0.000137, 4.782432, 1.582882], [2.871512, 7.081836, 1.582882]]}}], "superlattice": {"thicknesses_A": {"β-Al₀.₂₅In₀.₅Ga₁.₂₅O₃": 11.1, "β-AlGaO₃": 10.2}, "atoms_held": [2, 5, 9, 12, 16, 19, 22, 25, 29, 32, 36, 39, 44, 47, 50, 53, 58, 61, 64, 67, 71, 74, 78, 81, 85, 88, 93, 96, 100, 103, 107, 110, 113, 116, 121, 124, 127, 130, 135, 138], "structure_before_relaxing_A": {"symbols": ["O", "O", "O", "O", "O", "O", "O", "O", "O", "O", "O", "O", "O", "O", "O", "O", "O", "O", "O", "O", "O", "O", "O", "O", "O", "O", "O", "O", "O", "O", "O", "O", "O", "O", "O", "O", "O", "O", "O", "O", "O", "O", "In", "In", "In", "In", "In", "In", "In", "Al", "Al", "Al", "Ga", "Ga", "Ga", "Ga", "Ga", "Ga", "Ga", "Ga", "Ga", "Ga", "Ga", "Ga", "Ga", "Ga", "Ga", "Ga", "Ga", "Ga", "O", "O", "O", "O", "O", "O", "O", "O", "O", "O", "O", "O", "O", "O", "O", "O", "O", "O", "O", "O", "O", "O", "O", "O", "O", "O", "O", "O", "O", "O", "O", "O", "O", "O", "O", "O", "O", "O", "O", "O", "O", "O", "Al", "Al", "Al", "Al", "Al", "Al", "Al", "Al", "Al", "Al", "Al", "Al", "Al", "Al", "Ga", "Ga", "Ga", "Ga", "Ga", "Ga", "Ga", "Ga", "Ga", "Ga", "Ga", "Ga", "Ga", "Ga"], "cell": [[5.809, 0.0, 0.0], [-2.925066, 11.899769, 0.0], [0.0, 0.0, 21.325087]], "positions": [[0.203464, 1.845783, 0.0], [0.203464, 1.845783, 3.165765], [0.203464, 1.845783, 6.33153], [0.203464, 1.845783, 9.497295], [2.67586, 1.873616, 3.165765], [2.67586, 1.873616, 6.33153], [2.67586, 1.873616, 9.497295], [0.049843, 5.74516, 0.0], [0.049843, 5.74516, 3.165765], [0.049843, 5.74516, 6.33153], [0.049843, 5.74516, 9.497295], [2.825002, 6.118782, 3.165765], [2.825002, 6.118782, 6.33153], [2.825002, 6.118782, 9.497295], [0.179458, 10.02687, 0.0], [0.179458, 10.02687, 3.165765], [0.179458, 10.02687, 6.33153], [0.179458, 10.02687, 9.497295], [2.751245, 10.048528, 3.165765], [2.751245, 10.048528, 6.33153], [2.751245, 10.048528, 9.497295], [4.339961, 0.11527, 1.582882], [4.339961, 0.11527, 4.748647], [4.339961, 0.11527, 7.914412], [1.483257, 3.700347, 1.582882], [1.483257, 3.700347, 4.748647], [1.483257, 3.700347, 7.914412], [1.483257, 3.700347, 11.080177], [4.283417, 3.840409, 1.582882], [4.283417, 3.840409, 4.748647], [4.283417, 3.840409, 7.914412], [-1.41233, 8.013077, 1.582882], [-1.41233, 8.013077, 4.748647], [-1.41233, 8.013077, 7.914412], [-1.41233, 8.013077, 11.080177], [1.376556, 8.134524, 1.582882], [1.376556, 8.134524, 4.748647], [1.376556, 8.134524, 7.914412], [-1.459439, 11.873457, 1.582882], [-1.459439, 11.873457, 4.748647], [-1.459439, 11.873457, 7.914412], [-1.459439, 11.873457, 11.080177], [2.944301, 4.003379, 0.0], [2.944301, 4.003379, 3.165765], [2.944301, 4.003379, 6.33153], [2.944301, 4.003379, 9.497295], [-0.081469, 7.884607, 3.165765], [-0.081469, 7.884607, 6.33153], [-0.081469, 7.884607, 9.497295], [1.30467, 1.785459, 1.582882], [1.30467, 1.785459, 4.748647], [1.30467, 1.785459, 7.914412], [1.595114, 10.135021, 1.582882], [1.595114, 10.135021, 4.748647], [1.595114, 10.135021, 7.914412], [1.595114, 10.135021, 11.080177], [4.351385, 1.062431, 0.0], [4.351385, 1.062431, 3.165765], [4.351385, 1.062431, 6.33153], [4.351385, 1.062431, 9.497295], [-1.442604, 10.926703, 3.165765], [-1.442604, 10.926703, 6.33153], [-1.442604, 10.926703, 9.497295], [0.000137, 4.782432, 1.582882], [0.000137, 4.782432, 4.748647], [0.000137, 4.782432, 7.914412], [2.871512, 7.081836, 1.582882], [2.871512, 7.081836, 4.748647], [2.871512, 7.081836, 7.914412], [2.871512, 7.081836, 11.080177], [0.203395, 1.934882, 12.543736], [0.203395, 1.934882, 15.470853], [0.203395, 1.934882, 18.39797], [2.757639, 2.091436, 12.543736], [2.757639, 2.091436, 15.470853], [2.757639, 2.091436, 18.39797], [2.757639, 2.091436, 0.0], [0.047462, 5.9645, 12.543736], [0.047462, 5.9645, 15.470853], [0.047462, 5.9645, 18.39797], [2.836473, 5.935269, 12.543736], [2.836473, 5.935269, 15.470853], [2.836473, 5.935269, 18.39797], [2.836473, 5.935269, 0.0], [0.126295, 9.808333, 12.543736], [0.126295, 9.808333, 15.470853], [0.126295, 9.808333, 18.39797], [2.680539, 9.964887, 12.543736], [2.680539, 9.964887, 15.470853], [2.680539, 9.964887, 18.39797], [2.680539, 9.964887, 0.0], [1.373939, 11.885154, 11.080177], [1.373939, 11.885154, 14.007294], [1.373939, 11.885154, 16.934411], [1.373939, 11.885154, 19.861528], [1.588828, 3.858448, 14.007294], [1.588828, 3.858448, 16.934411], [1.588828, 3.858448, 19.861528], [4.143072, 4.015002, 11.080177], [4.143072, 4.015002, 14.007294], [4.143072, 4.015002, 16.934411], [4.143072, 4.015002, 19.861528], [-1.259138, 7.884767, 14.007294], [-1.259138, 7.884767, 16.934411], [-1.259138, 7.884767, 19.861528], [1.295106, 8.041321, 11.080177], [1.295106, 8.041321, 14.007294], [1.295106, 8.041321, 16.934411], [1.295106, 8.041321, 19.861528], [1.509995, 0.014616, 14.007294], [1.509995, 0.014616, 16.934411], [1.509995, 0.014616, 19.861528], [2.954693, 4.054115, 12.543736], [2.954693, 4.054115, 15.470853], [2.954693, 4.054115, 18.39797], [-0.070759, 7.845654, 12.543736], [-0.070759, 7.845654, 15.470853], [-0.070759, 7.845654, 18.39797], [-0.070759, 7.845654, 0.0], [1.391774, 1.89577, 11.080177], [1.391774, 1.89577, 14.007294], [1.391774, 1.89577, 16.934411], [1.391774, 1.89577, 19.861528], [1.49216, 10.003999, 14.007294], [1.49216, 10.003999, 16.934411], [1.49216, 10.003999, 19.861528], [4.36664, 1.090225, 12.543736], [4.36664, 1.090225, 15.470853], [4.36664, 1.090225, 18.39797], [-1.482705, 10.809544, 12.543736], [-1.482705, 10.809544, 15.470853], [-1.482705, 10.809544, 18.39797], [-1.482705, 10.809544, 0.0], [-0.020172, 4.85966, 11.080177], [-0.020172, 4.85966, 14.007294], [-0.020172, 4.85966, 16.934411], [-0.020172, 4.85966, 19.861528], [2.904107, 7.040109, 14.007294], [2.904107, 7.040109, 16.934411], [2.904107, 7.040109, 19.861528]]}, "structure_after_relaxing_A": {"symbols": ["O", "O", "O", "O", "O", "O", "O", "O", "O", "O", "O", "O", "O", "O", "O", "O", "O", "O", "O", "O", "O", "O", "O", "O", "O", "O", "O", "O", "O", "O", "O", "O", "O", "O", "O", "O", "O", "O", "O", "O", "O", "O", "In", "In", "In", "In", "In", "In", "In", "Al", "Al", "Al", "Ga", "Ga", "Ga", "Ga", "Ga", "Ga", "Ga", "Ga", "Ga", "Ga", "Ga", "Ga", "Ga", "Ga", "Ga", "Ga", "Ga", "Ga", "O", "O", "O", "O", "O", "O", "O", "O", "O", "O", "O", "O", "O", "O", "O", "O", "O", "O", "O", "O", "O", "O", "O", "O", "O", "O", "O", "O", "O", "O", "O", "O", "O", "O", "O", "O", "O", "O", "O", "O", "O", "O", "Al", "Al", "Al", "Al", "Al", "Al", "Al", "Al", "Al", "Al", "Al", "Al", "Al", "Al", "Ga", "Ga", "Ga", "Ga", "Ga", "Ga", "Ga", "Ga", "Ga", "Ga", "Ga", "Ga", "Ga", "Ga"], "cell": [[5.809, 0.0, 0.0], [-2.925066, 11.899769, 0.0], [0.0, 0.0, 21.325087]], "positions": [[0.187248, 1.884421, 0.077382], [0.203032, 1.836879, 3.179689], [0.203464, 1.845783, 6.33153], [0.203402, 1.895881, 9.474851], [2.677595, 1.895395, 3.158914], [2.67586, 1.873616, 6.33153], [2.689401, 1.915112, 9.496969], [0.050226, 5.958702, 0.084024], [0.091118, 5.77758, 3.205045], [0.049843, 5.74516, 6.33153], [0.03011, 5.715115, 9.466108], [2.881883, 6.180185, 3.140933], [2.825002, 6.118782, 6.33153], [2.846237, 6.160534, 9.47021], [0.116678, 9.839448, -0.004243], [0.169828, 10.010756, 3.168462], [0.179458, 10.02687, 6.33153], [0.164039, 9.985301, 9.490243], [2.757027, 9.98765, 3.159302], [2.751245, 10.048528, 6.33153], [2.75643, 9.995609, 9.478493], [4.317779, 0.064775, 1.627303], [4.339961, 0.11527, 4.748647], [4.339438, 0.101765, 7.90648], [1.488846, 3.746137, 1.597134], [1.483257, 3.700347, 4.748647], [1.50436, 3.710238, 7.920129], [1.544136, 3.789917, 11.15116], [4.33591, 3.89408, 1.605171], [4.283417, 3.840409, 4.748647], [4.279771, 3.8209, 7.924632], [-1.293859, 7.987891, 1.395675], [-1.41233, 8.013077, 4.748647], [-1.406232, 8.031775, 7.925182], [-1.342873, 7.938042, 11.237447], [1.31107, 8.097694, 1.469754], [1.376556, 8.134524, 4.748647], [1.355775, 8.128027, 7.92658], [-1.461323, 11.863427, 1.601794], [-1.459439, 11.873457, 4.748647], [-1.457292, 11.887269, 7.908944], [-1.438931, 11.8935, 11.019024], [2.998242, 4.045315, 0.019673], [2.95245, 4.047815, 3.157345], [2.944301, 4.003379, 6.33153], [2.975279, 4.05557, 9.538018], [-0.104213, 7.884078, 3.124241], [-0.081469, 7.884607, 6.33153], [-0.11305, 7.837493, 9.543195], [1.317469, 1.808251, 1.621572], [1.30467, 1.785459, 4.748647], [1.317034, 1.809135, 7.901556], [1.555001, 10.077282, 1.59788], [1.595114, 10.135021, 4.748647], [1.580844, 10.111522, 7.904319], [1.550192, 10.070156, 11.021557], [4.356905, 1.041118, 0.077206], [4.344693, 1.070945, 3.175312], [4.351385, 1.062431, 6.33153], [4.361267, 1.077906, 9.462131], [-1.457244, 10.916135, 3.17744], [-1.442604, 10.926703, 6.33153], [-1.451145, 10.910657, 9.464269], [0.034693, 4.882145, 1.590194], [0.000137, 4.782432, 4.748647], [0.001713, 4.760702, 7.894377], [2.907146, 7.171654, 1.567212], [2.871512, 7.081836, 4.748647], [2.870264, 7.109277, 7.894933], [2.881947, 7.058097, 11.08639], [0.218545, 1.898652, 12.517987], [0.203395, 1.934882, 15.470853], [0.205788, 1.88454, 18.403484], [2.752454, 2.070767, 12.545846], [2.757639, 2.091436, 15.470853], [2.754455, 2.077542, 18.403351], [2.693761, 1.913885, 0.070246], [0.05431, 5.974462, 12.513725], [0.047462, 5.9645, 15.470853], [0.078811, 5.999428, 18.384611], [2.819676, 5.904113, 12.51808], [2.836473, 5.935269, 15.470853], [2.842314, 5.955771, 18.429399], [2.828966, 6.12077, 0.084154], [0.113211, 9.823669, 12.59029], [0.126295, 9.808333, 15.470853], [0.123876, 9.819432, 18.39398], [2.702525, 9.997192, 12.576707], [2.680539, 9.964887, 15.470853], [2.673504, 9.965202, 18.411294], [2.69507, 10.000384, 0.019279], [1.393721, 11.976898, 11.004085], [1.374651, 11.902076, 13.992639], [1.373939, 11.885154, 16.934411], [1.369285, 11.888809, 19.895849], [1.583475, 3.856534, 14.011959], [1.588828, 3.858448, 16.934411], [1.532827, 3.820565, 19.76474], [4.213965, 3.94576, 11.22769], [4.145839, 4.017443, 14.030887], [4.143072, 4.015002, 16.934411], [4.259085, 3.99155, 19.689743], [-1.265033, 7.862941, 14.035626], [-1.259138, 7.884767, 16.934411], [-1.228913, 7.891761, 19.854184], [1.317847, 8.055735, 11.165917], [1.295854, 8.035928, 14.015932], [1.295106, 8.041321, 16.934411], [1.293109, 8.070225, 19.877496], [1.514204, 0.014688, 14.004664], [1.509995, 0.014616, 16.934411], [1.490491, -0.01034, 19.894277], [2.945591, 4.013904, 12.591766], [2.954693, 4.054115, 15.470853], [2.953566, 4.045666, 18.356711], [-0.070824, 7.872217, 12.598181], [-0.070759, 7.845654, 15.470853], [-0.063099, 7.868377, 18.384216], [-0.06001, 7.898039, -0.005458], [1.357402, 1.843928, 11.01121], [1.389612, 1.878912, 13.997181], [1.391774, 1.89577, 16.934411], [1.350656, 1.845844, 19.8913], [1.489241, 10.026674, 14.010976], [1.49216, 10.003999, 16.934411], [1.484681, 10.029318, 19.884481], [4.367345, 1.108026, 12.520275], [4.36664, 1.090225, 15.470853], [4.355928, 1.080588, 18.413975], [-1.466423, 10.831696, 12.52081], [-1.482705, 10.809544, 15.470853], [-1.490882, 10.815831, 18.409811], [-1.46958, 10.830948, 0.074136], [-0.00325, 4.817874, 11.082254], [-0.02264, 4.873092, 13.995525], [-0.020172, 4.85966, 16.934411], [0.018149, 4.921622, 19.85984], [2.898814, 7.02294, 13.992899], [2.904107, 7.040109, 16.934411], [2.915666, 7.112505, 19.868885]]}}, "run_times": ["r²SCAN relaxation of a strained layer in the DFT code, 2 runs (20 atoms): 23 to 35 s each on 16 vCPUs (AMD EPYC).", "r²SCAN bands and permittivity of a strained layer in the DFT code, 2 runs (20 atoms): 193 to 620 s each on 16 vCPUs (AMD EPYC, Intel Xeon).", "r²SCAN, HSE06, dielectric-dependent hybrid and spin–orbit levels of a strained layer in the DFT code, 2 runs (20 atoms): 45 to 257 s each on 16 vCPUs (AMD EPYC, Intel Xeon).", "r²SCAN relaxation of the superlattice (140 atoms): 239 s on 16 vCPUs (Intel Xeon)."]}